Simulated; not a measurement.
{"material": "amorphous Si₇₇Ta₂₃ oxide", "family": "silicate, aluminate and oxynitride glasses", "design": {"Al": 0, "Mg": 0, "Sr": 0, "La": 0, "Y": 0, "Sc": 0, "Ta": 23, "Ti": 0, "nitrogen": 0}, "nominal_atomic_percent": {"Si": 24.72, "Ta": 7.38, "O": 67.9}, "method": "A learned potential (a NEP fitted to r²SCAN) cooled 16 melts of about 401 atoms from 3947 K at 7 K/ps in LAMMPS. Anions were kept from pairing in the melts, and any percentage of N in the name is of the anions. The densities and neighbours are the potential's, at 300 K, over the 16 that stayed amorphous. The mean coordination counts the anions around a cation, which lie within 2.1 Å of Si and 2.6 Å of Ta. The neighbours are counted in the same way. The rest are means over small cells, which the potential quenched faster. r²SCAN in the DFT code relaxed the atoms without spin, in a cell whose volume the potential had set, and HSE06 was run on the result. A gap lies between a cell's highest filled and lowest empty levels at Γ, so tail and defect states count. The formation energy is from the elements' crystals and O₂ and N₂ molecules, with no correction. The quench is many orders of magnitude faster than any real melt's, and the glass has no hydrogen or pores, so a deposited film may be denser or lighter. This composition may crystallise or unmix when it is really melted.", "check_against_measurements": {"summary": "This method's density was compared with 56 measurements on bulk silicate, aluminate and oxynitride glasses, of which 23 were new after the potential's last refit. It was 4% low on average and 11% low at worst, in the only glass with Ta, and a change between two glasses was off by 3.7% (root mean square). Only one glass had Ti, and every one with nitrogen also had Mg, Sr, Sc, Y or La. The number density is the same quantity over the known mean mass, so it has the same errors. No deposited film was compared, and nor was any gap, formation energy or coordination number.", "properties": {"density": {"bar": "met", "least_change_taken_as_resolved": "8%"}, "number density": {"bar": "met", "least_change_taken_as_resolved": "8%"}}}, "density_g_per_cm3": {"mean": 3.326, "standard_error": 0.017}, "atoms_per_nm3": {"mean": 64.276, "standard_error": 0.314}, "mean_coordination": {"mean": 4.257, "standard_error": 0.006}, "formation_energy_ev_per_atom": {"mean": -2.916, "standard_error": 0.007}, "r2scan_gap_ev": {"mean": 4.264, "standard_error": 0.177}, "hse06_gap_ev": {"mean": 5.429, "standard_error": 0.171}, "each_glass_density_g_per_cm3": [3.385, 3.271, 3.256, 3.297, 3.263, 3.373, 3.318, 3.348, 3.385, 3.402, 3.23, 3.324, 3.476, 3.262, 3.368, 3.263], "neighbours": {"Si": {"O": {"number": 4.001, "distance_angstrom": 1.623}}, "Ta": {"O": {"number": 5.116, "distance_angstrom": 1.947}}}, "small_cells": {"asked": 6, "relaxed": 6, "with_hse06": 6, "whose_relaxation_ended_early": 0, "with_crystalline_order": 0}, "run_times": ["a learned potential's quench at 7 K/ps in LAMMPS, 4 melts to a run, 4 runs (402 atoms): 2,620 to 3,825 s each on 4 vCPUs (AMD EPYC, Intel Xeon).", "a learned potential's quench of 6 small cells in LAMMPS (81 atoms): 211 s on 4 vCPUs (AMD EPYC).", "r²SCAN relaxation, 6 runs (81 atoms): 30 to 141 s each on 16 vCPUs (AMD EPYC).", "r²SCAN single point, 6 runs (81 atoms): 6 to 11 s each on 16 vCPUs (AMD EPYC, Intel Xeon).", "HSE06 single point, 6 runs (81 atoms): 13 to 33 s each on 16 vCPUs (AMD EPYC, Intel Xeon)."]}